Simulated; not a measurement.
{"formula": "Mn2ScTaO6", "space_group": "P2_1/c", "property": "relaxed structure and formation energy", "method": {"name": "r²SCAN+U (U = 1.7 eV on Mn)", "program": "dft", "known_error": "On oxides and halides with a U in our tests, it missed measured formation enthalpies by 0.03 eV per atom and volumes by 1% on average. Its competing phases and elements may have used any of our builds. Put on one zero, their energies agreed within 0.13 meV per atom in nine of ten, but about one magnetic run in fifty ended in another state."}, "notes": ["A learned potential took the relaxation's first steps, and DFT finished it. No distortion of lower symmetry was looked for, except any that an order of spins or orbitals brings, so the crystal may be unstable against one.", "The values with spin–orbit coupling rest on a further run, with no atom moved and the spins started along c. All the others leave it out.", "The hull is built from a list of measured and predicted phases of these elements, in the same method. Most of those were relaxed by a learned potential and then loosely by DFT, which in a few left the potential's cell as it was.", "The energies of the metals with a U, and of O₂, F₂ and Cl₂, each have a shift that is fitted to measured formation enthalpies.", "A label such as O1 counts that element's sites, in the structure's order.", "In our tests on oxides of divalent Mn or Ni, the gap in r²SCAN with a U was mostly too narrow, by up to 1.8 eV.", "r²SCAN+U can choose the wrong magnetic order, or give one to a crystal that really has none."], "values": {"formation_energy_eV_per_atom": -2.926, "energy_above_hull_meV_per_atom": 25, "band_gap_eV": 3.26, "gap_is_direct": false, "least_direct_gap_eV": 3.38, "density_g_per_cm3": 6.35, "volume_Å3_per_atom": 11.29, "magnetic_order": "antiferromagnetic", "kind_of_order_is_decided_in_this_method": true, "net_moment_μB_per_formula_unit": 0.0, "formation_energy_with_spin_orbit_eV_per_atom": -2.925, "band_gap_with_spin_orbit_eV": 3.18, "dimensions_of_bonding": 3, "is_polar": false, "nearest_neighbours_Å": {"Ta–O": 1.98, "Sc–O": 2.08, "Mn–O": 2.12}, "neighbours": {"Mn": "8 O (4 at 2.12 to 2.27 and 4 at 2.62 to 2.79 Å) [2 more O at 3.31 to 3.40 Å]", "Sc": "6 O (2 at 2.08, 2 at 2.11 and 2 at 2.13 Å) [ScO₆ octahedron, angles 86 to 94°]", "Ta": "6 O (2 at 1.98, 2 at 1.99 and 2 at 2.01 Å) [TaO₆ octahedron]", "O1": "1 Ta at 2.01 Å, 1 Sc at 2.13 Å and 2 Mn at 2.13 and 2.27 Å", "O2": "1 Ta at 1.98 Å, 1 Sc at 2.08 Å and 3 Mn (1 at 2.14, 1 at 2.66 and 1 at 2.71 Å)", "O3": "1 Ta at 1.99 Å, 1 Sc at 2.11 Å and 3 Mn (1 at 2.12, 1 at 2.62 and 1 at 2.79 Å)"}, "shortest_distances_of_other_pairs_Å": {"Mn–Sc": 3.15, "Mn–Ta": 3.17, "Mn–Mn": 3.76, "Sc–Ta": 3.82}, "lowest_mixture_of_other_formulas": [{"formula": "Mn4Ta2O9", "space_group": "P-3c1", "share_of_atoms": 0.75, "formation_energy_eV_per_atom": -2.62, "structure_is_from": "the Materials Project"}, {"formula": "Sc2O3", "space_group": "Ia-3", "share_of_atoms": 0.25, "formation_energy_eV_per_atom": -3.946, "structure_is_from": "the Materials Project"}], "energy_above_that_mixture_meV_per_atom": 25}, "structure": {"cell": {"a": 5.305, "b": 5.488, "c": 9.391, "beta": 124.33}, "sites": [["Mn", "4e", 0.2554, 0.0458, 0.7479], ["Sc", "2a", 0, 0, 0], ["Ta", "2d", 0.5, 0, 0.5], ["O", "4e", 0.1371, 0.0607, 0.2582], ["O", "4e", 0.2489, 0.6792, 0.0603], ["O", "4e", 0.3965, 0.1937, 0.069]], "relaxed_in": "r²SCAN+U (U = 1.7 eV on Mn)", "before_relaxation": {"source": "a calculated one from the Alexandria database", "space_group": "P2_1/c", "cell": {"a": 5.352, "b": 5.547, "c": 9.481, "beta": 124.32}, "sites": [["Mn", "4e", 0.2567, 0.0481, 0.7481], ["Sc", "2a", 0, 0, 0], ["Ta", "2d", 0.5, 0, 0.5], ["O", "4e", 0.1372, 0.0594, 0.2581], ["O", "4e", 0.2499, 0.6807, 0.06], ["O", "4e", 0.3947, 0.1949, 0.0689]]}}, "notes_on_the_results": {"notes": ["Through its 8 O, Mn shares faces with 1 Sc and 1 Ta, edges with 4 Mn, 2 Sc and 2 Ta, and corners with 6 Mn, 1 Sc and 1 Ta. Through its 6 O, Sc shares faces with 2 Mn, edges with 4 Mn, and corners with 2 Mn and 6 Ta. Through its 6 O, Ta shares faces with 2 Mn, edges with 4 Mn, and corners with 2 Mn and 6 Sc.", "The formation energy is relative to Mn's fitted energy, hcp Sc (ferromagnetic in r²SCAN, unlike the real metal; the moments lower that metal by about 40 meV per Sc atom), bcc Ta and O₂'s fitted energy.", "Another structure of this formula, one from our own calculations in space group R3, lies 23 meV per atom below the crystal. That structure has a formation energy of −2.950 eV per atom and 11.8 Å³ per atom, and is listed with 10 atoms in its primitive cell. On its own mesh of k-points, that structure's gap is 3.4 eV in r²SCAN+U (a full calculation may find another magnetic order, and a gap that differs by about 1 eV).", "Occupations of the d shells' natural orbitals, out of 1 for each spin, with U = 1.7 eV on Mn: Mn, majority 1.00 × 2, 0.99 × 3 and minority 0.08 × 2, 0.04, 0.03 × 2.", "The band gap is indirect, from the zone-boundary point k = (0.5, 0.5, −0.5) to Γ. The least direct gap lies at the zone-boundary point k = (0.5, 0.5, −0.5). Here k is in the reciprocal axes of the conventional cell."]}, "run_times": {"relaxation_and_ground_state": ["The learned potential PET-OMat, first guess at the structure, which DFT may not use (20 atoms): 10 s on 4 vCPUs (AMD EPYC).", "r²SCAN+U single point, 7 runs (20 atoms, spin-polarised): from 16 s to 20 s (both of those: 36 k-points, light settings) on 4 vCPUs (AMD EPYC), summing to 2.1 min.", "r²SCAN+U single point, 12 runs (spin-polarised): from 8 s (20 atoms, 36 k-points, light settings) to 34 s (20 atoms, 200 k-points) on 16 vCPUs (AMD EPYC), summing to 3.1 min.", "r²SCAN+U relaxation (20 atoms, 36 k-points, spin-polarised, 5 steps): 14 s on 16 vCPUs (AMD EPYC).", "r²SCAN+U single point with band energies, 3 runs (20 atoms, spin-polarised): from 10 s (24 k-points, bands at 15 k-points) to 47 s (200 k-points, bands at 154 k-points) on 16 vCPUs (AMD EPYC), summing to 93 s.", "r²SCAN+U+SOC single point with band energies (20 atoms, 24 k-points, bands at 15 k-points): 20 s on 16 vCPUs (AMD EPYC).", "Together these used 93 vCPU-minutes."]}}